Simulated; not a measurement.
{"formula": "CrSiF6", "space_group": "P-1", "property": "phonon spectrum", "method": {"name": "harmonic phonons by finite displacements in r²SCAN+U", "program": "The DFT code for the forces and phonopy 4.13 for the interpolation, with our own scripts for the force constants and sums", "known_error": "In our tests of r²SCAN on magnetic insulators, mostly with a U, the highest optical frequency at Γ, without any longitudinal shift, was typically 1% from the measured one and at worst 35% (17 crystals), and the entropy, which lacks the spins' part, up to 22% too low (4)."}, "notes": ["The force constants are from frozen waves at 8 distinct wavevectors, on a superlattice that is at least 9 Å across.", "The LO–TO splitting is from Born charges and ε∞ found by perturbation theory with PBEsol+U, on the crystal as relaxed in PBEsol+U, with a U of 2.8 eV on Cr, so the longitudinal modes and the highest frequency are less sure than the rest.", "The optical frequencies at Γ are without the shift of the longitudinal modes.", "The sums over the modes are given whether or not the crystal survives to each temperature, and leave out anharmonicity, thermal expansion and the spins' part.", "An instability between the calculated wavevectors could be missed, as could a weak one to a uniform strain.", "The Debye temperature is that of a Debye spectrum with the same mean frequency, and can lie far from the usual one, which rests on the sound waves.", "The dispersion's lines are in the reciprocal axes of the conventional cell, and run from Γ up to the wave that doubles the primitive cell. A point with * is interpolated, which is least sure for the lowest branches, and can make a real mode imaginary. At ζ = 0 the longitudinal modes have their shift for that direction. On a superlattice under 10 Å across, a low mode with * can be off by half or more, as one was in our test of HfVGe. Here the interpolation may well make the lowest modes too soft.", "A negative frequency is an imaginary one.", "Wavevectors q are in the reciprocal axes of the conventional cell.", "The remaining notes are on the crystal's structure and ground state.", "In our tests on five chlorides and bromides, the gap in r²SCAN with a U was up to 1.5 eV too narrow. We have tested no fluoride, whose gap may be several eV too narrow.", "r²SCAN+U can choose the wrong magnetic order, or give one to a crystal that really has none."], "caution": "Some of these results are doubtful; see the notes after them.", "structure": {"cell": {"a": 4.834, "b": 5.013, "c": 5.143, "alpha": 63.45, "beta": 89.63, "gamma": 61.05}, "sites": [["Cr", "1a", 0, 0, 0], ["Si", "1f", 0.5, 0, 0.5], ["F", "2i", 0.1585, 0.1215, 0.2668], ["F", "2i", 0.2664, 0.1283, 0.7222], ["F", "2i", 0.4265, 0.4043, 0.2934]], "relaxed_in": "r²SCAN+U (U = 1 eV on Cr)", "starting_structure": "a calculated one from the Alexandria database"}, "values": {"has_imaginary_modes": false, "highest_frequency_cm-1": 894, "optical_frequencies_at_gamma_cm-1": [104, 133, 168, 191, 220, 244, 255, 305, 343, 382, 397, 411, 438, 458, 507, 514, 526, 650, 654, 699, 793], "highest_longitudinal_frequency_at_gamma_cm-1": 894, "frequencies_at_zone_boundary_cm-1": {"q = (0, 1/2, 0)": [46, 60, 95, 104, 130, 147, 168, 236, 247, 259, 310, 347, 375, 389, 407, 437, 467, 521, 547, 575, 659, 667, 690, 836], "q = (1/2, 1/2, 0)": [68, 85, 88, 119, 130, 163, 181, 253, 265, 274, 289, 308, 375, 406, 430, 462, 490, 507, 508, 512, 626, 703, 710, 867], "q = (0, 1/2, 1/2)": [76, 103, 106, 123, 130, 171, 171, 250, 261, 273, 294, 313, 382, 404, 426, 454, 494, 507, 510, 519, 629, 701, 728, 844], "q = (1/2, 0, 1/2)": [88, 105, 113, 125, 130, 161, 161, 212, 229, 263, 303, 344, 354, 397, 404, 467, 487, 529, 552, 574, 663, 683, 686, 810], "q = (1/2, 1/2, 1/2)": [88, 97, 106, 125, 135, 156, 170, 211, 233, 266, 299, 346, 356, 389, 410, 466, 486, 535, 546, 576, 663, 684, 685, 810], "q = (0, 0, 1/2)": [89, 91, 109, 113, 130, 170, 176, 252, 258, 270, 296, 322, 391, 400, 420, 458, 494, 498, 510, 517, 623, 703, 727, 864], "q = (1/2, 0, 0)": [90, 103, 108, 117, 127, 173, 178, 250, 265, 276, 289, 302, 377, 407, 417, 460, 485, 509, 521, 528, 629, 700, 747, 819]}, "dispersion_cm-1": {"(ζ, 0, 0)": {"ζ = 0": [0, 0, 0, 104, 133, 190, 191, 220, 254, 255, 329, 343, 382, 397, 411, 438, 461, 507, 516, 532, 654, 699, 759, 822], "ζ = 1/8*": [36, 37, 41, 106, 131, 183, 193, 226, 254, 258, 326, 335, 382, 399, 413, 444, 461, 509, 516, 531, 651, 699, 757, 821], "ζ = 1/4*": [67, 70, 75, 112, 128, 176, 188, 238, 254, 264, 316, 318, 380, 402, 415, 459, 464, 511, 516, 529, 643, 699, 753, 820], "ζ = 3/8*": [85, 93, 99, 117, 126, 173, 181, 249, 258, 272, 299, 307, 378, 406, 417, 460, 479, 509, 520, 528, 634, 700, 749, 820], "ζ = 1/2": [90, 103, 108, 117, 127, 173, 178, 250, 265, 276, 289, 302, 377, 407, 417, 460, 485, 509, 521, 528, 629, 700, 747, 819]}, "(0, ζ, 0)": {"ζ = 0": [0, 0, 0, 104, 133, 191, 218, 224, 244, 259, 305, 344, 382, 397, 411, 438, 460, 507, 514, 540, 652, 657, 699, 886], "ζ = 1/8*": [-10, 18, 50, 103, 127, 187, 216, 224, 244, 257, 306, 344, 381, 396, 410, 438, 459, 512, 517, 542, 653, 658, 698, 882], "ζ = 1/4*": [14, 35, 90, 103, 116, 176, 197, 230, 245, 257, 307, 345, 379, 392, 409, 438, 460, 518, 533, 548, 656, 662, 694, 867], "ζ = 3/8*": [37, 52, 95, 105, 127, 155, 176, 235, 246, 258, 309, 347, 376, 390, 408, 437, 465, 520, 545, 563, 658, 666, 691, 847], "ζ = 1/2": [46, 60, 95, 104, 130, 147, 168, 236, 247, 259, 310, 347, 375, 389, 407, 437, 467, 521, 547, 575, 659, 667, 690, 836]}, "(0, 0, ζ)": {"ζ = 0": [0, 0, 0, 104, 133, 178, 191, 232, 250, 255, 306, 376, 382, 397, 411, 438, 460, 507, 514, 526, 651, 699, 725, 862], "ζ = 1/8*": [29, 36, 50, 106, 130, 175, 188, 234, 254, 256, 302, 368, 386, 398, 413, 445, 460, 505, 516, 525, 647, 700, 726, 863], "ζ = 1/4*": [57, 67, 93, 110, 124, 167, 185, 238, 253, 269, 294, 352, 390, 399, 416, 459, 463, 501, 517, 520, 639, 701, 726, 863], "ζ = 3/8*": [79, 85, 111, 112, 126, 165, 181, 248, 252, 278, 287, 334, 391, 400, 419, 458, 484, 499, 515, 517, 628, 702, 727, 864], "ζ = 1/2": [89, 91, 109, 113, 130, 170, 176, 252, 258, 270, 296, 322, 391, 400, 420, 458, 494, 498, 510, 517, 623, 703, 727, 864]}}, "density_of_states": {"bin_width_cm-1": 50, "percent_of_modes": [1, 8, 12, 8, 5, 10, 5, 7, 6, 8, 11, 1, 2, 7, 3, 1, 3, 1]}, "mean_frequency_cm-1": 367, "mean_frequency_by_element_cm-1": {"Cr": 230, "Si": 561, "F": 358}, "debye_temperature_of_the_mean_frequency_K": 705, "widest_gap_cm-1": 47, "branch_groups": [{"branches": 15, "range_cm-1": [0, 430], "kinetic_energy_percent": {"F": 78, "Cr": 18}}, {"branches": 5, "range_cm-1": [437, 576], "kinetic_energy_percent": {"F": 82, "Si": 14}}, {"branches": 4, "range_cm-1": [623, 894], "kinetic_energy_percent": {"F": 57, "Si": 42}}], "zero_point_energy_meV_per_atom": 68.3, "vibrational_free_energy_meV_per_atom": {"50 K": 68, "100 K": 66, "200 K": 57, "298 K": 40, "600 K": -47, "1000 K": -218}, "vibrational_entropy_J_per_K_mol_atoms": {"50 K": 1.6, "100 K": 5.3, "200 K": 13.1, "298 K": 19.8, "600 K": 34.6, "1000 K": 46.7}, "isochoric_heat_capacity_J_per_K_mol_atoms": {"50 K": 3.3, "100 K": 7.9, "200 K": 14.8, "298 K": 18.8, "600 K": 23.0, "1000 K": 24.2}, "isochoric_specific_heat_at_298_K_J_per_g_K": 0.774, "mean_on_site_force_constant_N_per_m": {"Cr": 212, "Si": 619, "F": 188}, "rms_displacement_along_one_axis_at_298_K_Å": null, "rms_displacement_along_one_axis_at_0_K_Å": null, "rms_displacement_by_axis_at_298_K_Å": null}, "ground_state": {"method": "r²SCAN+U", "program": "dft", "energy_above_hull_meV_per_atom": 0, "magnetic_order": "ferromagnetic", "kind_of_order_is_decided_in_this_method": false}, "notes_on_the_results": {"notes": ["No mode is imaginary at the wavevectors that were calculated. Between them the interpolation dips to 13i cm⁻¹ in a few modes, which is probably its own error. Calculated directly at q = (0, 1/6, 0), where it gave 10i, the lowest mode is 23 cm⁻¹.", "The zone's boundary is listed only where a wave doubles the cell. The softest mode there has 56% of its kinetic energy on F, 29% on Cr and 15% on Si, and moves the atoms mostly along a.", "The displacements are unsettled and may be far off, and the sums at 50 to 200 K are less sure than the rest, since they rest on the longest waves, which the interpolation makes too soft.", "The forces are those of its calculated ferromagnetic order at 0 K.", "The remaining notes are on the crystal's structure and ground state.", "The lowest calculated mixture of competing phases rests on the fitted energy of Cr, with which that metal's compounds are usually off by 0.1 eV for each of its atoms, and seldom by over 0.3. Alloys and other metal-rich compounds of Cr are left out in r²SCAN+U, and one of them might lower the mixture.", "The magnetic order is undecided, since the lowest states are too close to rank with confidence.", "The gap depends on the order: in r²SCAN+U and on the same k-points, another state, with opposed spins and no net moment, has a gap that is 0.07 eV wider."]}, "run_times": {"this_property": ["r²SCAN+U single point, 138 runs (spin-polarised): from 9 s (8 atoms, 288 k-points) to 94 s (48 atoms, 48 k-points) on 16 vCPUs (AMD EPYC), summing to 58 min.", "PBEsol+U single point, 4 runs (8 atoms, spin-polarised): from 6 s (48 k-points, light settings) to 8 s (120 k-points) on 4 vCPUs (AMD EPYC), summing to 27 s.", "PBEsol+U single point (8 atoms, 432 k-points, spin-polarised): 10 s on 16 vCPUs (AMD EPYC).", "PBEsol+U search for the lowest filling of the orbitals, 2 runs (8 atoms, 3×3×3 k-mesh, spin-polarised, light settings): 3 to 4 s each on 4 vCPUs (AMD EPYC).", "PBEsol+U relaxation (8 atoms, 120 k-points, spin-polarised, 8 steps): 11 s on 16 vCPUs (AMD EPYC).", "PBEsol+U single point with band energies, 2 runs (8 atoms, 432 k-points, spin-polarised): 10 s (bands at 23 k-points) and 15 s (bands at 324 k-points) on 16 vCPUs (AMD EPYC).", "PBEsol+U DFPT permittivity and Born charges with their ground state (8 atoms, 180 k-points, further k-points of its own for the field's response, spin-polarised): 20 s on 16 vCPUs (AMD EPYC).", "phonopy, phonon spectrum and thermal properties from given force constants (8 atoms): 6 s on 4 vCPUs (AMD EPYC).", "phonopy, phonon density of states from given force constants (8 atoms): 3 s on 4 vCPUs (AMD EPYC).", "phonopy, phonon dispersion from given force constants (8 atoms): 2 s on 4 vCPUs (AMD EPYC).", "Together these used 16 vCPU-hours."]}}